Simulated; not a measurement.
{"formula": "LaCu2Al2", "space_group": "I4/mmm", "property": "Bader charges", "method": {"name": "r²SCAN, with Bader's analysis of the density", "program": "our DFT code", "known_error": "In our tests on over 100 crystals, our DFT code's and VASP's mean charges of an element differed by 0.01 e in the median, and by about 0.3 e at most, in perchlorates, where our DFT code's match a calculation with all the electrons."}, "notes": ["A Bader charge is not an oxidation state: in a salt it's usually smaller, and in an alloy it also counts how the atoms share the space.", "Our own script averages the atoms' charges, and gives any maximum of the density on a bond between two like atoms of a non-metal or metalloid to those atoms.", "Electrons between the atoms, as in an electride, count as an atom's unless the density has a maximum there."], "values": {"mean_charges_e": {"La": 1.51, "Cu": -1.7, "Al": 0.94}, "mean_basin_volumes_Å3": {"La": 22.0, "Cu": 23.0, "Al": 12.6}}, "structure": {"cell": {"a": 4.142, "c": 10.865}, "sites": [["La", "2a", 0, 0, 0], ["Cu", "4e", 0, 0, 0.3819], ["Al", "4d", 0, 0.5, 0.25]], "relaxed_in": "r²SCAN", "starting_structure": "a calculated one from the Alexandria database"}, "ground_state": {"method": "r²SCAN", "program": "our DFT code", "energy_above_hull_meV_per_atom": 19, "magnetic_order": "none"}, "run_times": {"this_property": ["Our DFT code, r²SCAN single point with Bader charges (5 atoms, 972 k-points): 12 s on 4 vCPUs (AMD EPYC)."]}}